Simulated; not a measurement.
{"formula": "Ta4Pd3S16", "space_group": "C2/m", "property": "relaxed structure and formation energy", "method": {"name": "r²SCAN+rVV10", "program": "dft", "known_error": "On layered crystals in our tests, it missed measured formation enthalpies by 0.08 eV per atom and volumes by 1.9% on average. Its competing phases and elements may have used any of our builds. Put on one zero, their energies agreed within 0.13 meV per atom in nine of ten, but about one magnetic run in fifty ended in another state."}, "notes": ["A learned potential took the relaxation's first steps, and DFT finished it. No distortion of lower symmetry was looked for, except any that an order of spins or orbitals brings, so the crystal may be unstable against one.", "The values with spin–orbit coupling rest on a further run, with no atom moved. All the others leave it out.", "The hull is built from a list of measured and predicted phases of these elements, in the same method. Most of those were relaxed by a learned potential and then loosely by DFT, which in a few left the potential's cell as it was.", "In our tests the cohesive energies of 22 transition metals missed by 0.4 eV per atom on average, and a compound carries its elements' errors in proportion.", "A label such as Pd1 counts that element's sites, in the structure's order.", "Our list of phases has no other structure of this formula, so none was compared."], "caution": "Some of these results are doubtful; see the notes after them.", "values": {"formation_energy_eV_per_atom": -0.754, "energy_above_hull_meV_per_atom": 60, "cohesive_energy_eV_per_atom": 4.92, "band_gap_eV": 0.0, "states_at_fermi_level_per_eV_per_atom": 0.11, "unenhanced_sommerfeld_coefficient_mJ_per_K2_per_mol_of_atoms": 0.27, "density_g_per_cm3": 5.77, "volume_Å3_per_atom": 19.46, "magnetic_order": "none", "formation_energy_with_spin_orbit_eV_per_atom": -0.751, "band_gap_with_spin_orbit_eV": 0.0, "states_at_fermi_level_with_spin_orbit_per_eV_per_atom": 0.11, "dimensions_of_bonding": 2, "is_polar": false, "nearest_neighbours_Å": {"Ta–S": 2.31, "Pd–S": 2.38}, "neighbours": {"Pd1": "6 S at 2.38 Å [PdS₆ octahedron, angles 83 to 97°]", "Pd2": "6 S at 2.39 to 2.48 Å and 2 Ta at 3.10 Å [PdS₆ octahedron, angles 81 to 98°]", "Ta1": "6 S (1 at 2.31, 4 at 2.45 and 1 at 2.64 Å) and 2 Pd at 3.10 Å [TaS₆ octahedron, uneven bonds, angles 81 to 103°]", "Ta2": "8 S at 2.50 to 2.58 Å", "S1": "2 Ta at 2.50 Å (86° apart) and 2 S at 2.75 Å", "S2 and S4": "1 Pd at 2.38 to 2.39 Å, 2 Ta at 2.52 to 2.54 Å and 1 S at 2.73 Å", "S3": "1 Pd at 2.44 Å and 2 Ta at 2.45 Å", "S5 and S8": "1 Ta at 2.31 to 2.58 Å and 2 Pd at 2.38 to 2.48 Å", "S6": "3 Ta (2 at 2.45 and 1 at 2.64 Å)", "S7": "2 Pd at 2.40 Å, 1 Ta at 2.53 Å and 2 S at 2.75 Å"}, "shortest_distances_of_other_pairs_Å": {"Pd–Pd": 3.41, "Ta–Ta": 3.41}, "lowest_mixture_of_other_formulas": [{"formula": "Ta2PdS6", "space_group": "C2/m", "share_of_atoms": 0.783, "formation_energy_eV_per_atom": -0.983, "structure_is_from": "the Materials Project"}, {"formula": "PdS2", "space_group": "Pbca", "share_of_atoms": 0.13, "formation_energy_eV_per_atom": -0.343, "structure_is_from": "the Materials Project"}, {"formula": "S", "share_of_atoms": 0.087}], "energy_above_that_mixture_meV_per_atom": 60}, "structure": {"cell": {"a": 19.388, "b": 3.41, "c": 15.664, "beta": 120.19}, "sites": [["Pd", "2a", 0, 0, 0], ["Pd", "4i", 0.1638, 0, 0.7064], ["Ta", "4i", 0.2814, 0, 0.4139], ["Ta", "4i", 0.4193, 0, 0.1466], ["S", "4i", 0.0149, 0, 0.2628], ["S", "4i", 0.1176, 0, 0.9877], ["S", "4i", 0.1137, 0, 0.5292], ["S", "4i", 0.1838, 0, 0.8699], ["S", "4i", 0.2299, 0, 0.2453], ["S", "4i", 0.3146, 0, 0.5995], ["S", "4i", 0.4302, 0, 0.3144], ["S", "4i", 0.4584, 0, 0.8778]], "relaxed_in": "r²SCAN+rVV10", "before_relaxation": {"source": "a guess, made by putting other elements into another crystal's structure, and relaxing or resizing it with learned potentials", "space_group": "C2/m", "cell": {"a": 19.596, "b": 3.442, "c": 15.939, "beta": 118.02}, "sites": [["Pd", "2a", 0, 0, 0], ["Pd", "4i", 0.1595, 0, 0.7043], ["Ta", "4i", 0.2835, 0, 0.4154], ["Ta", "4i", 0.4232, 0, 0.1487], ["S", "4i", 0.0161, 0, 0.2553], ["S", "4i", 0.1151, 0, 0.9824], ["S", "4i", 0.1165, 0, 0.5326], ["S", "4i", 0.1751, 0, 0.8623], ["S", "4i", 0.2394, 0, 0.253], ["S", "4i", 0.3106, 0, 0.5955], ["S", "4i", 0.4312, 0, 0.312], ["S", "4i", 0.4605, 0, 0.8834]]}}, "notes_on_the_results": {"notes": ["The states at the Fermi level are averaged over about 0.1 eV. Its bands overlap so little that this average may be what gives it most of them, so they and the Sommerfeld coefficient are only rough.", "Through its 6 S, each Pd shares edges with 2 Pd and 4 Ta. Through its 6 S, Ta1 shares edges with 2 Pd and 4 Ta. Through its 8 S, Ta2 shares faces with 2 Ta, and edges with 4 Pd.", "The strongest bonds, judged by their lengths, form layers, and the shortest contact between those is S–S at 3.36 Å.", "The formation energy is relative to fcc Pd (ferromagnetic in r²SCAN+rVV10, unlike the real metal; the moments lower that metal by about 10 meV per Pd atom), bcc Ta and orthorhombic S₈.", "No lower state came from starting with parallel spins.", "It has no gap, as the valence and conduction bands overlap, by at least 0.08 eV.", "With spin–orbit coupling it has no gap, as the valence and conduction bands overlap by at least 0.07 eV. Without it there is none, as they overlap by at least 0.08 eV. The two overlaps come from different k-points, so a change in them needn't all be the coupling's.", "Its bands, in r²SCAN+rVV10, touch or overlap only slightly, and that functional can close a real gap."]}, "run_times": {"relaxation_and_ground_state": ["The learned potential PET-MAD, first guess at the structure, which DFT may not use (23 atoms): 14 s on 4 vCPUs (AMD EPYC).", "r²SCAN+rVV10 single point, 4 runs (23 atoms): from 9 s (80 k-points, light settings) to 15 s (80 k-points, spin-polarised, light settings) on 16 vCPUs (AMD EPYC), summing to 47 s.", "r²SCAN+rVV10 relaxation, 2 runs (23 atoms): 20 s (225 k-points, 2 steps) and 39 s (90 k-points, 10 steps) on 16 vCPUs (AMD EPYC).", "r²SCAN+rVV10 single point with band energies, 2 runs (23 atoms, 135 k-points): 22 s (bands at 42 k-points) and 34 s (bands at 140 k-points) on 16 vCPUs (AMD EPYC).", "r²SCAN+rVV10 single point with density of states (23 atoms, 54 k-points, 432-point k-mesh for the density of states): 40 s on 16 vCPUs (AMD EPYC).", "r²SCAN+rVV10+SOC single point with density of states (23 atoms, 54 k-points, 432-point k-mesh for the density of states): 9.4 min on 16 vCPUs (AMD EPYC).", "r²SCAN+rVV10+SOC single point with band energies (23 atoms, 54 k-points, bands at 11 k-points): 33 s on 16 vCPUs (AMD EPYC).", "Together these used 3.6 vCPU-hours."]}}